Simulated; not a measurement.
{"formula": "V2O5", "space_group": "Pmmn", "property": "point defect", "of": {"defect": "F on O's site", "site": ["O", "4e", 0.25, 0.1032, 0.4852]}, "method": {"name": "r²SCAN+rVV10 supercell at one k-point, searched from several starting structures in PBEsol, corrected for its size, and set against HSE06's band edges, with the energies of the states that are stable or nearly so from a larger supercell of 224 atoms", "program": "VASP 6.6.1, with our DFT code for the band edges and the permittivity, and pydefect 0.10.1 for the correction", "known_error": "Twenty donors' levels were 0.15 eV from measured ones on average, but the seven deeper than 0.1 eV were 0.4 off and the worst 1.4; formation energies were 0.5 eV off for Schottky and Frenkel pairs, nearly all in halides, and a like calculation of neutral oxygen vacancies was 0.8 eV off; those tests had no larger supercell."}, "notes": ["Only the nearest neighbours are listed, so longer bonds may be left out. An element's sites are numbered in the order in which the structure lists them. In such a compound of V, HSE06's gap may be too wide as well as too narrow, and the levels' depths err with it. The edges' error also passes into the formation energies of charged states, and of those with a shallow or localised carrier.", "The remaining notes are on the crystal's structure and ground state.", "A real form can lie above another if it is made at high pressure or temperature. DFT can also misrank two forms, as r²SCAN puts rutile above anatase, and hcp Co above bcc.", "In our tests on thirteen oxides of pentavalent V, the gap in r²SCAN was from 13% narrower than the measured one to 30% wider, and more often wider."], "caution": "Some of these results are doubtful; see the notes after them.", "values": {"host_band_gap_eV": 3.26, "stable_charges": [1, 0], "transition_levels": [{"charges": "+1/0", "above_valence_band_eV": 2.41, "below_conduction_band_eV": 0.86}], "formation_energy_with_fermi_level_at_valence_band_top_eV": {"+1": -2.02, "0": 0.39}, "formation_energy_with_fermi_level_in_mid_gap_eV": -0.39, "growth_for_these_energies": {"favours_the_defect": "most", "chemical_potentials_from_elements_at_0_K_eV": {"F": -2.56, "O": -1.1}, "in_equilibrium_with": ["solid V₃O₇ from the Materials Project", "solid VOF₂ from our own calculations"]}, "unpaired_electrons": {"+1": 0, "0": 1}, "capture_of_a_carrier": {"charge_before": 0, "captures": "hole", "zero_phonon_line_eV": 2.41, "relaxation_energy_eV": 0.31, "mean_phonon_energy_meV": 89, "huang_rhys_factor": 3.4, "classical_barrier_to_nonradiative_capture_eV": 3.6, "emission_peak_if_radiative_eV": 2.1, "emission_width_at_300_K_eV": 0.4}}, "structure": {"origin_choice": 2, "cell": {"a": 3.535, "b": 11.564, "c": 4.222}, "sites": [["V", "4e", 0.25, 0.1018, 0.1118], ["O", "2a", 0.25, 0.25, 1.0064], ["O", "4e", 0.25, 0.1032, 0.4852], ["O", "4e", 0.25, 0.5687, 0.9962]], "relaxed_in": "r²SCAN+rVV10", "starting_structure": "a calculated one from the Materials Project"}, "ground_state": {"method": "r²SCAN+rVV10", "program": "our DFT code", "energy_above_hull_meV_per_atom": 13, "magnetic_order": "none"}, "notes_on_the_results": {"notes": ["Charges from +1 to −1 were calculated, in a supercell of 112 atoms whose images lie 11.0 Å apart. There, at one mean-value k-point, away from Γ, VASP relaxed 30 defect structures with PBEsol, and then, with r²SCAN+rVV10, the best at each charge that the defect held. A relaxation stops, often at its first step in the second functional, once it is predicted to gain under 4 meV more in the first or 8 meV in the second, and that gain is counted. One that runs out of steps may have up to 50 meV left. The size correction (after Kumagai and Oba) uses a static permittivity of 5 to 27 by axis. Each of three sites of O had its own search through the charges. The numbers here are for the site O2, on which the defect costs least in r²SCAN+rVV10, to within 0.05 eV, at a charge of 0.", "Aligned by the mean electrostatic potential, HSE06's valence-band top lies 0.66 eV below r²SCAN+rVV10's, and its conduction-band bottom 0.59 eV above r²SCAN+rVV10's, whose gap is 2.01 eV with the supercell's settings. Unless it is said below, a deep level stays put while those edges move, so its depth changes by that edge's shift.", "With r²SCAN+rVV10, VASP also relaxed the states that are stable or nearly so in a larger supercell, of 224 atoms whose images lie 14.3 Å apart, and corrected them likewise. That changed their energies by +0.01 eV at +1 and −0.02 eV at 0. The results include those changes, while the structures, the relaxation that follows a capture and any other state's energy are the first cell's. Counting from the valence-band top, the first cell alone gave (+1/0) at 2.43 eV.", "At a charge of +1, it has 1 V at 1.75 Å, where O had 1 V at 1.58 Å. At a charge of 0, with one unpaired electron and 51% of the atoms' spin on two V, it has 1 V at 1.76 Å, where O had 1 V at 1.58 Å.", "At a charge of 0 the defect can capture a hole from the valence-band top, which frees 2.41 eV. The atoms then move, by 0.8 amu^½ Å in mass-weighted distance, and give 0.31 eV to phonons, so the emission peaks at 2.10 eV. Of that relaxation, 0.19 eV is the correction for the cell's size, mostly for the ions' polarisation beyond it. The motion and its forces are only those within the cell. By the forces that set off that motion, the phonons' mean energy is 89 meV, and so the Huang–Rhys factor is 3.4. That makes the band 0.39 eV wide at half its height in the cold, and 0.40 eV at 300 K. The two states' parabolas cross 3.6 eV up, which is the classical barrier to capture without light. Any error in HSE06's gap passes into these energies. Stiff modes rule the phonons' mean energy, so the Huang–Rhys factor is a lower bound. The hole is taken from its band's edge, though by this method it first traps itself in this crystal, by 0.38 eV, which would lower the zero-phonon line by as much. In our tests in GaN, this method's emission peaks were 0.15 to 0.9 eV too low.", "At a charge of −1 the extra electrons spread widely from each of the search's usual starting structures that settled in PBEsol, whose conduction band lies too low. So three distorted starting structures were relaxed again at a k-point where that band lies 0.09 eV higher. None gave a settled structure with those electrons localised in the gap. A DX centre isn't ruled out.", "The levels on the other sites are only for information, and are from r²SCAN+rVV10's energies in the first supercell, counted from HSE06's valence-band top. On O1 it costs 0.12 eV more in mid-gap, and has (+1/0) at 2.39 eV. On O3 it costs 0.17 eV more in mid-gap, and has (+1/0) at 2.73 eV.", "F₂ and O₂ are taken as no richer than at 1000 K and 1 bar, and all else is at 0 K. With the Fermi level less than 2.02 eV above the valence-band top its energy is below zero, so it would form until it had pushed the Fermi level back.", "The remaining notes are on the crystal's structure and ground state.", "The crystal's relaxation moved far from the starting structure.", "The crystal lies 13 meV per atom above another structure of this formula, one from our own calculations in space group P4/n."]}, "run_times": {"this_property": ["Our DFT code, r²SCAN single point, 2 runs (14 atoms): 8 s (48 k-points) and 14 s (224 k-points) on 4 vCPUs (AMD EPYC).", "Our DFT code, r²SCAN single point with band energies (14 atoms, 48 k-points, bands at 97 k-points): 6 s on 16 vCPUs (AMD EPYC).", "Our DFT code, r²SCAN single point with band energies, 3 runs (14 atoms): from 8 s (48 k-points, bands at 8 k-points) to 13 s (120 k-points, bands at 4 k-points) on 4 vCPUs (AMD EPYC), summing to 31 s.", "Our DFT code, HSE06 single point with band energies (14 atoms, 64 k-points, bands at 3 k-points): 50 s on 16 vCPUs (AMD EPYC).", "Our DFT code, r²SCAN DFPT Γ-point phonons, permittivity and Born charges with their ground state (14 atoms, 100 k-points, further k-points of its own for the field's response): 26 s on 16 vCPUs (AMD EPYC).", "pydefect, finite-size charge corrections, 37 runs: 2 to 5 s each on 4 vCPUs, summing to 1.9 min.", "Its runs, timed or not, include those on the perfect crystal, and any on an element, but not those behind its hull of competing phases."]}}